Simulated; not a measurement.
{"formula": "MgPdPtAl", "space_group": "F-43m", "property": "orbital make-up of the electronic states", "method": {"name": "r²SCAN, with Löwdin's projections of the states", "program": "our DFT code", "known_error": "In our tests on 61 crystals, our DFT code and VASP agreed within 0.05 eV on a centre and 1 point on a share nine times in ten, but another choice of orbitals often changes a share by 10 to 60% of itself, and typically moves a centre by 0.1 eV, or by 0.3 for an early metal's d and 0.7 for a metal's p."}, "notes": ["Our DFT code projects the states on free atoms' orbitals, made orthogonal by Löwdin's method, and our own script averages over energy, so counts and shares are approximate.", "A shell's centre is the mean energy of the middle 80% of its filled states, over all its element's atoms, and its marks are the means around their 10% and 90% points. Its count includes its share of the bonds, so a formally empty shell has one too.", "Energies are from the Fermi level, and states are counted down to −12 eV, or −17 for Al 3p. A shell may have gaps between its marks, so its centre is a mean and needn't be a level. Weight in a distant band can pull a mark far out, and the centre too.", "Densities of states are of both spins, and are converged to about 5%, except beside narrow peaks and in dips. Those at the Fermi level are averaged over about 0.1 eV, so beside a steep edge they take in its tail.", "The rest of the states lies in shells that aren't named, such as most elements' outer s, or in no orbital, as between the atoms. Most metals' empty p shells aren't projected on, so their neighbours' counts and shares take in part of that weight.", "These states are calculated without spin–orbit coupling, which would split Pt 5d."], "structure": {"cell": {"a": 6.186}, "sites": [["Mg", "4a", 0, 0, 0], ["Pd", "4c", 0.25, 0.25, 0.25], ["Pt", "4d", 0.75, 0.75, 0.75], ["Al", "4b", 0.5, 0.5, 0.5]], "relaxed_in": "r²SCAN", "starting_structure": "a calculated one from the Open Quantum Materials Database"}, "values": {"filled_shells": {"Pd 4d": {"electrons_per_atom": 9.5, "centre_eV": -3.65, "lower_mark_eV": -5.4, "upper_mark_eV": -2.1}, "Pt 5d": {"electrons_per_atom": 9.2, "centre_eV": -3.88, "lower_mark_eV": -5.5, "upper_mark_eV": -2.2}, "Al 3p": {"electrons_per_atom": 2.5, "centre_eV": -4.01, "lower_mark_eV": -6.9, "upper_mark_eV": -0.6}}, "states_at_the_fermi_level_per_eV_per_atom": 0.35, "mean_states_per_eV_per_atom_in_ranges_from_the_fermi_level": {"−1.5 to 0 eV": 0.29, "−0.3 to 0 eV": 0.39, "0 to 0.3 eV": 0.34, "0 to 1.5 eV": 0.28}, "shares_at_the_fermi_level_percent": {"Al 3p": 33, "Pt 5d": 21, "Pd 4d": 18, "the rest": 28}, "states_at_the_fermi_level_per_eV_per_atom_of_its_element": {"Pd 4d": 0.26, "Pt 5d": 0.29, "Al 3p": 0.46}}, "ground_state": {"method": "r²SCAN", "program": "our DFT code", "energy_above_hull_meV_per_atom": 0, "magnetic_order": "none"}, "notes_on_the_results": {"notes": ["Within 1.5 eV of the Fermi level the density of states, per eV and atom and averaged over about 0.1 eV, is highest (0.42) at −0.50 eV. Within 1.5 eV of the Fermi level it is lowest (0.13) at −1.20 eV."]}, "run_times": {"this_property": ["Our DFT code, r²SCAN single point with density of states (4 atoms, 10×10×10 k-mesh, 18×18×18 k-mesh for the density of states): 17 s on 4 vCPUs (AMD EPYC)."]}}